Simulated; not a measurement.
{"formula": "Ge2ON2", "space_group": "Imm2", "property": "band gap under pressure", "method": {"name": "r²SCAN, from cells of slightly less and more volume with the shape and atoms relaxed, at 0 K", "program": "dft", "known_error": "In our tests of r²SCAN on nine mostly stiff crystals without moments, the gap's dE/d ln V was on average 1.0 eV from the measured one and its dE/dP 7 meV per GPa, though a soft crystal's error per GPa can be many times that."}, "notes": ["The remaining notes are on the crystal's structure and ground state.", "The gap in r²SCAN is typically 20 to 30% too narrow, by our tests."], "caution": "Some of these results are doubtful; see the notes after them.", "structure": {"cell": {"a": 3.067, "b": 9.223, "c": 4.873}, "sites": [["Ge", "4d", 0, 0.1756, 0], ["O", "2a", 0, 0, 0.1405], ["N", "4d", 0, 0.2948, 0.3039]], "relaxed_in": "r²SCAN", "starting_structure": "a calculated one from the Alexandria database"}, "values": {"gap_slope_with_pressure_meV_per_GPa": null, "gap_slope_with_log_volume_eV": null, "least_direct_gap_slope_with_log_volume_eV": null, "hydrostatic_bulk_modulus_GPa": 79.0}, "ground_state": {"method": "r²SCAN", "program": "dft", "energy_above_hull_meV_per_atom": 31, "band_gap_eV": 3.23, "magnetic_order": "none"}, "notes_on_the_results": {"notes": ["With 2% less and more volume (steps of 0.02 in ln V), and the shape and atoms relaxed, the pressure changes by +1.55 and −1.61 GPa, which is a bulk modulus of 79.0 GPa. Each 1% of volume changes a by 0.15%, b by 0.32% and c by 0.53%.", "The r²SCAN gap changes by +93 meV when squeezed and by −108 meV when stretched. Those make no single slope. The squeezed side alone gives a dE/d ln V of −4.66 eV and the stretched side −5.40, and neither counts as a result.", "The least direct gap changes by +143 meV when squeezed and by −178 meV when stretched. Those make no single slope. The squeezed side alone gives a dE/d ln V of −7.15 eV and the stretched side −8.90, and neither counts as a result.", "The remaining notes are on the crystal's structure and ground state.", "Another structure of this formula, a measured one (COD 1001224) in space group Cmc2_1, lies 26 meV per atom below the crystal."]}, "run_times": {"this_property": ["r²SCAN relaxation in a fixed cell, 8 runs (5 atoms, 540 k-points): from 16 s (2 steps) to 46 s (5 steps) on 4 vCPUs (Intel Xeon), summing to 3.9 min.", "r²SCAN single point with band energies, 3 runs (5 atoms, 128 k-points): from 7 s to 22 s (both of those: bands at 63 k-points) on 4 vCPUs (Intel Xeon), summing to 37 s.", "Together these used 18 vCPU-minutes."]}}